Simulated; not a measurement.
{"formula": "La3AlGe", "space_group": "C2/m", "property": "electric field gradients and quadrupole couplings", "method": {"name": "r²SCAN", "program": "dft", "known_error": "In our tests on 74 crystals, none a known magnet or with a U, 83 quadrupole couplings lay typically 10% from the measured ones, but small ones can be far off, and in four salts with nearly degenerate d orbitals Fe's Mössbauer splittings were mostly 1.6 to 3 times too large."}, "notes": ["The gradients are for atoms at rest. Vzz is the tensor's principal value of largest size. A coupling is the size of eQVzz/h, for the isotope's tabulated quadrupole moment Q (Stone, IAEA, INDC(NDS)-0833, 2021). A site's number counts its element's sites in the structure's order.", "At La1, La2, La3 and Ge, a coarser mesh of k-points may change the gradient by up to a quarter, or by 0.04 × 10²¹ V/m² where it is small.", "The gradients are those of the magnetic state, whose order, uneven filling of the orbitals or slight distortion can give a site a gradient or an asymmetry that the structure's symmetry forbids. Where it makes a site's atoms differ, the largest is given. An NQR line leaves out the hyperfine field of that order, which would split it."], "caution": "The crystal's structure or ground state is in some doubt; see the notes after the results.", "structure": {"cell": {"a": 16.314, "b": 4.249, "c": 8.833, "beta": 94.77}, "sites": [["La", "4i", 0.0467, 0, 0.1649], ["La", "4i", 0.2356, 0, 0.8226], ["La", "4i", 0.4077, 0, 0.4288], ["Al", "4i", 0.2119, 0, 0.4332], ["Ge", "4i", 0.3919, 0, 0.071]], "relaxed_in": "r²SCAN", "starting_structure": "a calculated one from the Alexandria database"}, "values": {"sites": {"La1": {"Vzz_1e21_V_per_m2": 13.8, "asymmetry": 0.2, "isotope": "139La", "quadrupole_coupling_size_MHz": 68.8, "highest_NQR_line_MHz": 14.7}, "La2": {"Vzz_1e21_V_per_m2": 7.62, "asymmetry": 0.22, "isotope": "139La", "quadrupole_coupling_size_MHz": 37.9, "highest_NQR_line_MHz": 8.09}, "La3": {"Vzz_1e21_V_per_m2": 14.0, "asymmetry": 0.68, "isotope": "139La", "quadrupole_coupling_size_MHz": 69.9, "highest_NQR_line_MHz": 14.2}, "Al": {"Vzz_1e21_V_per_m2": -0.77, "asymmetry": 0.76, "Vzz_axis": "at 89° to its shortest bond (to Al)", "isotope": "27Al", "quadrupole_coupling_size_MHz": 2.75, "highest_NQR_line_MHz": 0.756}, "Ge": {"Vzz_1e21_V_per_m2": -2.69, "asymmetry": 0.25, "isotope": "73Ge", "quadrupole_coupling_size_MHz": 12.8, "highest_NQR_line_MHz": 2.12}}}, "ground_state": {"method": "r²SCAN", "program": "dft", "energy_above_hull_meV_per_atom": 79, "magnetic_order": "ferromagnetic", "kind_of_order_is_decided_in_this_method": false}, "notes_on_the_results": {"notes": ["By Löwdin's projections, Al's p orbital along the axis of Vzz holds 0.82 electrons, and the two across it 0.76 each on average. These counts move charge from anions to cations, so they compare only between sites with like neighbours, and to about 0.03 electron. In our tests an imbalance of under 0.2 electron followed the gradient poorly.", "The remaining notes are on the crystal's structure and ground state.", "Another structure of this formula, one from Alexandria in space group Fmmm, lies 36 meV per atom below the crystal.", "The magnetic order is undecided, since the lowest states are too close to rank with confidence. DFT often gives a metal weak moments that the real one lacks, so this one's may not be real."]}, "run_times": {"this_property": ["r²SCAN single point with electric field gradients, 2 runs (10 atoms, spin-polarised): 2.4 min (640 k-points) and 4.4 min (1,344 k-points) on 16 vCPUs (Intel Xeon).", "r²SCAN single point (10 atoms, 360 k-points, spin-polarised): 53 s on 16 vCPUs (AMD EPYC).", "Together these used 2.1 vCPU-hours."]}}